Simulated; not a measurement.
{"formula": "SrIr3Si2", "space_group": "Imma", "property": "optical response and colour of a metal", "method": {"name": "r²SCAN", "program": "dft", "known_error": "In our tests on 21 metals, its reflectance near 633 nm missed the measured one by 4 percentage points in the median, but by 19 to 28 in copper, TiN and AuAl₂, and in an earlier test by 38 in VN."}, "notes": ["The spectrum is that of independent particles, without local fields or spin–orbit coupling. The free electrons' damping isn't calculated, but taken as 0.1 eV. The transitions between bands are smeared by 0.1 eV, and their lifetimes, which would smooth peaks and dips, are left out.", "A reflectance is a flat surface's at normal incidence, and the colour is that of its mirror reflection in daylight. They and ε are means over polarisations. The film is free-standing and has that mean ε, and the sunlight is AM1.5G. The sphere is far smaller than the wavelength, and a value for a range is a mean over photon energy. The dip is the lowest clear local minimum from 390 to 750 nm, and its place is only rough.", "The lowest plasmon is taken as the first energy at which ε₁ rises through zero with an ε₂ under 2, or under 5 if that zero is sharp. The strongest peak of energy loss can lie far higher. Over 8 eV ε₁ often grazes zero, so the plasmon can be many eV wide, and another zero could have counted. Its energy hasn't been tested against measurement."], "structure": {"cell": {"a": 7.093, "b": 9.892, "c": 5.685}, "sites": [["Sr", "4e", 0, 0.25, 0.7311], ["Ir", "4c", 0.25, 0.25, 0.25], ["Ir", "8f", 0.28, 0, 0], ["Si", "8h", 0, 0.0786, 0.204]], "relaxed_in": "r²SCAN", "starting_structure": "a calculated one, made by putting other elements into a structure from the Materials Project or the Crystallography Open Database and relaxing it with the learned potential PET-OMat"}, "values": {"unscreened_plasma_energy_of_free_electrons_eV": 4.39, "least_unscreened_plasma_energy_over_polarisations_eV": 2.4, "polarisation_of_plasmon_and_onset": "along a", "lowest_plasmon_eV": 17.83, "interband_onset_eV": null, "reflectance_percent": {"450 nm": 47, "550 nm": 37, "633 nm": 47, "650 nm": 50}, "permittivity_at_633_nm": {"ε1": -0.55, "ε2": 11}, "dip_in_reflectance": {"wavelength_nm": 560, "reflectance_percent": 37}, "interband_ε2": {"0.5 eV": 40, "0.75 eV": 26, "1 eV": 26, "1.25 eV": 25, "1.5 eV": 17, "2 eV": 10, "3 eV": 11, "5 eV": 6.0}, "plasmonic_quality_−ε1/ε2_at_633_nm": 0.05, "colour_CIELAB": {"L*": 70, "a*": 5, "b*": -7, "C*": 9}, "sunlight_absorbed_by_an_opaque_piece_percent": 43, "daylight_through_a_10_nm_film_percent": 37, "width_of_hyperbolic_range_eV": 0.0, "absorption_of_a_small_sphere_in_water_um2_per_um3": {"400 to 700 nm": 19, "700 to 1350 nm": 5.1}, "mean_interband_ε2_from_800_to_2500_nm": 26}, "ground_state": {"method": "r²SCAN", "program": "dft", "energy_above_hull_meV_per_atom": 0, "magnetic_order": "none"}, "notes_on_the_results": {"notes": ["The free electrons' plasma energy is 4.39 eV (6.7 along a, 2.6 along b and 2.4 along c). The plasmon is given for light polarised along a, where the crystal conducts best. That polarisation's ε₁ first rises through zero at 2.10 eV, but with an ε₂ of 6.5 that is too damped to count as a plasmon. The lowest zero that is sharp, or has little loss, is the plasmon at 17.83 eV.", "Up to 8 eV, the mean ε₂ of the transitions between bands has a local peak of 15 at 2.6 eV. For light polarised along a, the ε₂ of the transitions between bands is already over 1 at 0.3 eV, the lowest energy that is looked at, so no onset is given. A clear window, in which it stays under 1 just above the plasmon, is looked for only where the plasmon lies under 5 eV.", "At 633 nm, by axis, ε is −3.5 + 5.7i along a, 1.1 + 16i along b and 0.72 + 11i along c. Depending on the polarisation, it reflects 50% along a, 49% along b and 42% along c, a contrast of 8 points.", "Between 0.5 and 5 eV, a small sphere of it in water absorbs with its most prominent peak at 1.97 eV, where its cross-section for each volume is 22 μm² per μm³ and ε is −3.2 + 5.8i for the polarisation that absorbs most. By 5 eV that cross-section has risen further, to 41. The sphere's plasmon needs ε₁ near −3.5 and a small ε₂.", "From 2.53 eV to 4.14 eV, ε₁ is negative for one polarisation and positive for another, and that is the widest of several such stretches. But to count as hyperbolic it has to be larger in size than ε₂ in both, and no such range is 0.05 eV wide. Within that stretch it comes nearest at 3.21 eV, where ε is −1.9 + 10i along a, 1.7 + 9.1i along b and 1.2 + 10i along c."]}, "run_times": {"this_property": ["r²SCAN single point with independent-particle optics (12 atoms, 360 k-points, 170 bands, k·p interpolation between the k-points): 2.9 min on 4 vCPUs (AMD EPYC)."]}}